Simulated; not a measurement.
{"formula": "Y3ScZn2", "space_group": "Pmc2_1", "property": "optical response and colour of a metal", "method": {"name": "r²SCAN", "program": "dft", "known_error": "In our tests on 21 metals, its reflectance near 633 nm missed the measured one by 4 percentage points in the median, but by 19 to 28 in copper, TiN and AuAl₂, and in an earlier test by 38 in VN."}, "notes": ["The spectrum is that of independent particles, without local fields or spin–orbit coupling. The free electrons' damping isn't calculated, but taken as 0.1 eV. The transitions between bands are smeared by 0.1 eV, and their lifetimes, which would smooth peaks and dips, are left out.", "A reflectance is a flat surface's at normal incidence, and the colour is that of its mirror reflection in daylight. They and ε are means over polarisations. The film is free-standing and has that mean ε, and the sunlight is AM1.5G. The sphere is far smaller than the wavelength, and a value for a range is a mean over photon energy.", "The lowest plasmon is taken as the first energy at which ε₁ rises through zero with an ε₂ under 2, or under 5 if that zero is sharp. The strongest peak of energy loss can lie far higher. Over 8 eV ε₁ often grazes zero, so the plasmon can be many eV wide, and another zero could have counted. Its energy hasn't been tested against measurement."], "structure": {"cell": {"a": 5.01, "b": 8.972, "c": 6.528}, "sites": [["Y", "2a", 0, 0.0548, 0], ["Y", "2a", 0, 0.3395, 0.3344], ["Y", "2b", 0.5, 0.1821, 0.6793], ["Sc", "2b", 0.5, 0.4426, 0.0265], ["Zn", "2a", 0, 0.3457, 0.7937], ["Zn", "2b", 0.5, 0.1556, 0.229]], "relaxed_in": "r²SCAN", "starting_structure": "a calculated one from the Alexandria database"}, "values": {"unscreened_plasma_energy_of_free_electrons_eV": 1.35, "least_unscreened_plasma_energy_over_polarisations_eV": 1.25, "polarisation_of_plasmon_and_onset": "along c", "lowest_plasmon_eV": 12.71, "interband_onset_eV": null, "reflectance_percent": {"450 nm": 49, "550 nm": 53, "633 nm": 54, "650 nm": 55}, "permittivity_at_633_nm": {"ε1": -2.2, "ε2": 17}, "interband_ε2": {"0.5 eV": 51, "0.75 eV": 50, "1 eV": 39, "1.25 eV": 31, "1.5 eV": 25, "2 eV": 17, "3 eV": 12, "5 eV": 5.3}, "plasmonic_quality_−ε1/ε2_at_633_nm": 0.13, "colour_CIELAB": {"L*": 78, "a*": 0, "b*": 4, "C*": 4}, "sunlight_absorbed_by_an_opaque_piece_percent": 44, "daylight_through_a_10_nm_film_percent": 28, "width_of_hyperbolic_range_eV": 0.0, "absorption_of_a_small_sphere_in_water_um2_per_um3": {"400 to 700 nm": 18, "700 to 1350 nm": 5.1}, "mean_interband_ε2_from_800_to_2500_nm": 38}, "ground_state": {"method": "r²SCAN", "program": "dft", "energy_above_hull_meV_per_atom": 14, "magnetic_order": "none"}, "notes_on_the_results": {"notes": ["The free electrons' plasma energy is 1.35 eV (1.3 along a, 1.2 along b and 1.5 along c). The plasmon is given for light polarised along c, where the crystal conducts best. That polarisation's ε₁ first rises through zero at 1.36 eV, but with an ε₂ of 23 that is too damped to count as a plasmon. The lowest zero that is sharp, or has little loss, is the plasmon at 12.71 eV.", "Up to 8 eV, the mean ε₂ of the transitions between bands has a local peak of 5.1 at 6.5 eV. For light polarised along c, the ε₂ of the transitions between bands is already over 1 at 0.3 eV, the lowest energy that is looked at, so no onset is given. A clear window, in which it stays under 1 just above the plasmon, is looked for only where the plasmon lies under 5 eV.", "At 633 nm, by axis, ε is 0.79 + 17i along a, −6.2 + 18i along b and −1.1 + 17i along c. Depending on the polarisation, it reflects 50% along a, 60% along b and 52% along c, a contrast of 10 points.", "The absorption of a small sphere of it in water has no strong, clear peak between 0.5 and 5 eV, but rises to 89 μm² per μm³ by 5 eV. The sphere's plasmon needs ε₁ near −3.5 and a small ε₂.", "From 1.01 eV to 2.62 eV, ε₁ is negative for one polarisation and positive for another, and that is the widest of several such stretches. But to count as hyperbolic it has to be larger in size than ε₂ in both, and no such range is 0.05 eV wide. Within that stretch it comes nearest at 1.60 eV, where ε is −0.04 + 20i along a, −3.8 + 30i along b and 2.9 + 24i along c."]}, "run_times": {"this_property": ["r²SCAN single point with independent-particle optics (12 atoms, 210 k-points, 105-point k-mesh for the optics, 192 bands, k·p interpolation between the k-points): 2.8 min on 4 vCPUs (AMD EPYC)."]}}